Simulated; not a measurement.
{"formula": "Cs3BeCl5", "space_group": "I4/mcm", "property": "band gap", "method": {"name": "HSE06, without phonons or spin–orbit coupling, but for the values that name the coupling", "program": "dft"}, "notes": ["Coordinates of k are in the reciprocal axes of the conventional cell."], "values": {"band_gap_eV": 6.7, "gap_type": "direct", "valence_top_at": "Γ", "conduction_bottom_at": "Γ", "least_direct_gap_eV": 6.7, "band_gap_with_spin_orbit_eV": 6.68}, "structure": {"cell": {"a": 9.078, "c": 13.807}, "sites": [["Cs", "4a", 0, 0, 0.25], ["Cs", "8h", 0.1671, 0.6671, 0], ["Be", "4b", 0, 0.5, 0.25], ["Cl", "4c", 0, 0, 0], ["Cl", "16l", 0.1298, 0.6298, 0.3346]], "relaxed_in": "r²SCAN+rVV10", "starting_structure": "a calculated one from the Alexandria database"}, "ground_state": {"method": "r²SCAN+rVV10", "program": "dft", "energy_above_hull_meV_per_atom": 3, "band_gap_eV": 5.98, "magnetic_order": "none"}, "notes_on_the_results": {"notes": ["The valence bands are as high at the zone-boundary point k = (0, 0, 1), to within 0.01 eV.", "The gap with spin–orbit coupling is HSE06's, less the 0.02 eV that the coupling takes from the gap in r²SCAN on this structure."], "on_the_method": {"known_error": "In our tests on 19 halides to which it gave over 6 eV, HSE06 was 2 eV narrower than the measured gap on average."}}, "run_times": {"this_property": ["HSE06 single point with band energies (18 atoms, 2×2×2 k-mesh, bands at 2 k-points): 14 s on 16 vCPUs (AMD EPYC).", "r²SCAN single point, 2 runs (18 atoms): 7 s (16 k-points) and 13 s (75 k-points) on 4 vCPUs (AMD EPYC).", "r²SCAN single point with band energies (18 atoms, 16 k-points, bands at 37 k-points): 9 s on 16 vCPUs (AMD EPYC).", "r²SCAN single point with band energies (18 atoms, 16 k-points, bands at 17 k-points): 13 s on 4 vCPUs (AMD EPYC).", "r²SCAN+SOC single point with band energies (18 atoms, 16 k-points, with a search for the band edges over many further k-points): 30 s on 16 vCPUs (AMD EPYC).", "Together these used 16 vCPU-minutes.", "Of these, the runs added for a study of the band edges with spin–orbit coupling (methods run: r²SCAN, r²SCAN+SOC) used 13 vCPU-minutes.", "A calculation may also rest on runs that weren't added for it."]}}